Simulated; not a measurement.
{"formula": "Ca5ZnO6", "space_group": "C2/m", "property": "point defect", "of": {"defect": "La on Ca's site", "site": ["Ca", "4h", 0, 0.1672, 0.5]}, "method": {"name": "r²SCAN supercell at one k-point, searched from several starting structures in PBEsol, corrected for its size, and set against HSE06's band edges", "program": "VASP 6.6.1, with our DFT code for the band edges and the permittivity, and pydefect 0.10.1 for the correction"}, "notes": ["Where La has a partly filled d or f shell, its levels are less sure, since r²SCAN misplaces such a shell.", "The remaining notes are on the crystal's structure and ground state.", "The gap in r²SCAN is typically 20 to 30% too narrow, by our tests."], "caution": "Some of these results are doubtful; see the notes after them.", "structure": {"cell": {"a": 5.769, "b": 10.009, "c": 5.758, "beta": 109.37}, "sites": [["Ca", "2a", 0, 0, 0], ["Ca", "4g", 0, 0.3361, 0], ["Ca", "4h", 0, 0.1672, 0.5], ["Zn", "2d", 0, 0.5, 0.5], ["O", "4i", 0.2589, 0, 0.7417], ["O", "8j", 0.2444, 0.3381, 0.7465]], "relaxed_in": "r²SCAN", "starting_structure": "a calculated one from the Alexandria database"}, "values": {"host_band_gap_eV": 5.14, "stable_charges": null, "transition_levels": [{"charges": "+1/0", "above_valence_band_eV": null, "below_conduction_band_eV": null}, {"charges": "0/-1", "above_valence_band_eV": null, "below_conduction_band_eV": null}], "formation_energy_with_fermi_level_at_valence_band_top_eV": {"+1": -2.48, "0": null, "-1": 7.1}, "formation_energy_with_fermi_level_in_mid_gap_eV": 0.09, "growth_for_these_energies": {"favours_the_defect": "most", "chemical_potentials_from_elements_at_0_K_eV": {"La": -4.3, "Ca": -3.17}, "in_equilibrium_with": ["the phases into which the crystal would decompose, in its place", "elemental Zn", "solid CaO from the Materials Project", "solid ZnO from the Materials Project", "solid La₂O₃ from the Materials Project"]}, "unpaired_electrons": {"+1": 0, "0": 1, "-1": 0}}, "ground_state": {"method": "r²SCAN", "program": "our DFT code", "energy_above_hull_meV_per_atom": 58, "magnetic_order": "none"}, "notes_on_the_results": {"notes": ["Charges from +1 to −1 were calculated, in a supercell of 72 atoms whose images lie 10.0 Å apart. There, at one mean-value k-point, away from Γ, VASP relaxed 13 defect structures with PBEsol, and then, with r²SCAN, the best at each charge that the defect held. A relaxation stops, often at its first step in the second functional, once it is predicted to gain under 4 meV more in the first or 8 meV in the second, and that gain is counted. One that runs out of steps may have up to 50 meV left. The size correction (after Kumagai and Oba) uses a static permittivity of 27 to 72 by axis. Of three sites it is on the one that is lowest at a charge of +1, by 0.08 and 0.09 eV in PBEsol. Its other charges were started only there, and on another site its levels may differ.", "Aligned by the mean electrostatic potential, HSE06's valence-band top lies 0.73 eV below r²SCAN's, and its conduction-band bottom 0.24 eV above r²SCAN's, whose gap is 4.17 eV with the supercell's settings. Unless it is said below, a deep level stays put while those edges move, so its depth changes by that edge's shift.", "The charges' crossing (+1/−1) lies 4.79 eV above the valence-band top.", "At a charge of +1, it has 6 O at 2.40 Å, where Ca had 6 O at 2.36 Å. At a charge of −1, it has 6 O at 2.39 to 2.49 Å, where Ca had 6 O at 2.36 Å. At a charge of 0 the defect has the localised electron. 43% of its orbital is on one Zn, with 47% in all on six O nearby. The Zn's 4 bonds to O, of 2.14 to 2.24 Å, lengthen by between 0.09 and 0.26 Å.", "These energies put the crystal 58 meV per atom above its competing phases of other formulas, so it is taken as level with them, which narrows the chemical potentials' range or fixes them.", "The following capture's numbers are only for information, and aren't settled, since the energy of one of its two charges isn't. At a charge of 0 the defect can capture a hole from the valence-band top, which frees 4.46 eV. The atoms then move, by 2.6 amu^½ Å in mass-weighted distance, and give 1.58 eV to phonons, so the emission peaks at 2.88 eV. Of that relaxation, 0.48 eV is the correction for the cell's size, mostly for the ions' polarisation beyond it. The motion and its forces are only those within the cell. By the forces that set off that motion, the phonons' mean energy is 49 meV, and so the Huang–Rhys factor is 32. That makes the band 0.66 eV wide at half its height in the cold, and 0.76 eV at 300 K. The two states' parabolas cross 1.3 eV up, which is the classical barrier to capture without light. Any error in HSE06's gap passes into these energies.", "At a charge of 0 the electron is loosely trapped. In our tests such ones came out up to 1.1 eV deeper than in HSE06, so that charge's energy and levels aren't settled.", "These numbers aren't settled, and are only for information. The charges that came out stable are +1, 0 and −1. With the Fermi level at the valence-band top, the formation energy came out at 1.98 eV at a charge of 0. A localised carrier's energy is from an orbital of the distorted cell without it, and moves with its band edge from r²SCAN to HSE06. Counted from the valence-band top, the runs put the level (+1/0) at 4.46 eV and the level (0/−1) at 5.12 eV.", "O₂ is taken as no richer than at 1000 K and 1 bar, and all else is at 0 K. With the Fermi level less than 2.48 eV above the valence-band top its energy is below zero, so it would form until it had pushed the Fermi level back. No growth is in equilibrium with so unstable a crystal. Its own atoms' chemical potentials are on average 0.06 eV higher than those that are used, and one element's may be many times that, which would shift the formation energies, but not the levels.", "Only the nearest neighbours are listed, so longer bonds may be left out. HSE06 often makes so wide a gap too narrow, by a few tenths of an eV or, in the widest, by over 2 eV, so levels may lie further from one edge or both than is given, and one just inside the true gap may be missed. The edges' error also passes into the formation energies of charged states, and of those with a shallow or localised carrier."], "on_the_method": {"known_error": "Twenty donors' levels were 0.15 eV from measured ones on average, but the seven deeper than 0.1 eV were 0.4 off and the worst 1.4; formation energies were 0.5 eV off for Schottky and Frenkel pairs, nearly all in halides, and a like calculation of neutral oxygen vacancies was 0.8 eV off."}}, "run_times": {"this_property": ["Our DFT code, r²SCAN single point (12 atoms, 4×4×4 k-mesh): 4 s on 4 vCPUs (AMD EPYC 9R45).", "Our DFT code, HSE06 single point with band energies (12 atoms, 36 k-points, bands at 4 k-points): 48 s on 16 vCPUs (AMD EPYC).", "Our DFT code, r²SCAN single point with band energies (12 atoms, 5×5×5 k-mesh, bands at 4 k-points): 12 s on 4 vCPUs (AMD EPYC).", "Our DFT code, r²SCAN DFPT Γ-point phonons, permittivity and Born charges with their ground state (12 atoms, 4×4×4 k-mesh, further k-points of its own for the field's response): 31 s on 16 vCPUs (AMD EPYC).", "pydefect, finite-size charge corrections, 18 runs: 2 to 4 s each on 4 vCPUs, summing to 44 s.", "Its runs, timed or not, include those on the perfect crystal, and any on an element, but not those behind its hull of competing phases."]}}